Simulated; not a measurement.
{"formula": "MgFeSnO4", "space_group": "Imma", "property": "Mössbauer parameters", "of": {"nucleus": "119Sn"}, "method": {"name": "r²SCAN", "program": "dft", "known_error": "In our tests its isomer shifts missed 27 measured ones by 0.12 mm/s on average, and its splittings were typically a quarter off, and too large for tin(II)."}, "notes": ["The parameters are for atoms at rest. Velocities are for the γ ray of 23.87 keV. They are calculated without the U, on the structure and in the magnetic order that r²SCAN+U gave. The splitting has the sign of eQVzz, for the excited level's tabulated quadrupole moment Q of −132 mb (Stone, IAEA, INDC(NDS)-0833, 2021).", "The hyperfine field rests on the calculated magnetic order, leaves out its orbital and dipolar parts, and isn't given as a value. At Sb in Pd₂MnSb it was 15% too large (Phys. Rev. C 13, OSTI 7362589).", "The isomer shift is against CaSnO₃ or SnO₂, from the density at the nucleus by a straight line that is fitted to the measured shifts of 27 sites. How well it ranks similar crystals hasn't been tested.", "Spin–orbit coupling is left out, which can move the gradients at and beside Sn. In our tests it moved some heavy elements' by next to nothing, and Bi's in Bi₂Se₃ by over half.", "The gradients are those of the magnetic state, whose order, uneven filling of the orbitals or slight distortion can give a site a gradient or an asymmetry that the structure's symmetry forbids.", "The remaining notes are on the crystal's structure and ground state.", "In our tests on oxides, the gap in r²SCAN with a U missed measured ones by 0.5 eV on average, and was about as often too wide as too narrow.", "r²SCAN+U can choose the wrong magnetic order, or give one to a crystal that really has none."], "caution": "The crystal's structure or ground state is in some doubt; see the notes after the results.", "values": {"sites": {"Sn": {"isomer_shift_mm_per_s": 0.31, "quadrupole_splitting_mm_per_s": 0.78, "Vzz_1e21_V_per_m2": -8.62, "asymmetry": 0.77, "Vzz_axis": "along c (towards a neighbouring O)", "contact_hyperfine_field_T": null}}}, "structure": {"cell": {"a": 6.016, "b": 6.254, "c": 8.827}, "sites": [["Mg", "4e", 0, 0.25, 0.6385], ["Fe", "4c", 0.25, 0.25, 0.25], ["Sn", "4a", 0, 0, 0], ["O", "8h", 0, 0.011, 0.2311], ["O", "8i", 0.2334, 0.25, 0.9997]], "relaxed_in": "r²SCAN+U (U = 2.5 eV on Fe)", "starting_structure": "a calculated one from the Alexandria database"}, "ground_state": {"method": "r²SCAN+U", "program": "dft", "energy_above_hull_meV_per_atom": 20, "magnetic_order": "antiferromagnetic"}, "notes_on_the_results": {"notes": ["At Sn the calculation gives a contact hyperfine field of zero.", "By Löwdin's projections, Sn's valence shell holds 0.87 s and 1.54 p electrons, of which the p orbital along the axis of Vzz holds 0.53 electrons, and the two across it 0.51 each on average. These counts move charge from anions to cations, so they compare only between sites with like neighbours, and to about 0.03 electron. In our tests an imbalance of under 0.2 electron followed the gradient poorly. In a few test crystals an s electron was worth about +3.6 mm/s of shift, and a p electron −0.4.", "The remaining notes are on the crystal's structure and ground state.", "The lowest calculated mixture of competing phases rests on the fitted energy of Fe, with which that metal's compounds are usually off by 0.1 eV for each of its atoms, and seldom by over 0.3. Alloys and other metal-rich compounds of Fe are left out in r²SCAN+U, and one of them might lower the mixture.", "The electrons with a U may settle in several states, and this is the lowest that a search found in this cell."]}, "run_times": {"this_property": ["r²SCAN single point (28 atoms, 36 k-points, spin-polarised): 60 s on 4 vCPUs (AMD EPYC).", "r²SCAN single point, 2 runs (28 atoms, 120 k-points, spin-polarised): 33 to 37 s each on 16 vCPUs (AMD EPYC).", "r²SCAN single point with electric field gradients (28 atoms, 120 k-points, spin-polarised): 30 s on 16 vCPUs (AMD EPYC).", "Together these used 31 vCPU-minutes."]}}